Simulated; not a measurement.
{"formula": "Cs2PdTeO6", "space_group": "P-3m1", "property": "relaxed structure and formation energy", "method": {"name": "r²SCAN", "program": "dft", "known_error": "On oxides and halides in our tests, it missed measured formation enthalpies by 0.07 eV per atom and volumes by 1% on average. Its competing phases and elements may have used any of our builds. Put on one zero, their energies agreed within 0.13 meV per atom in nine of ten, but about one magnetic run in fifty ended in another state."}, "notes": ["A learned potential took the relaxation's first steps, and DFT finished it. No distortion of lower symmetry was looked for, except any that an order of spins or orbitals brings, so the crystal may be unstable against one.", "The values with spin–orbit coupling rest on a further run, with no atom moved. All the others leave it out.", "The hull is built from a list of measured and predicted phases of these elements, in the same method. Most of those were relaxed by a learned potential and then loosely by DFT, which in a few left the potential's cell as it was.", "In our tests the cohesive energies of 22 transition metals missed by 0.4 eV per atom on average, and a compound carries its elements' errors in proportion.", "The formation energy is relative to bcc Cs, fcc Pd (ferromagnetic in r²SCAN, unlike the real metal; the moments lower that metal by about 10 meV per Pd atom), trigonal Te and O₂ molecules.", "Our list of phases has no other structure of this formula, so none was compared.", "In our tests on compounds of Rh, Ir, Pd, Pt or Au with oxygen or a halogen, the gap in r²SCAN was typically 30 to 50% narrower than HSE06's, which may itself be too wide."], "values": {"formation_energy_eV_per_atom": -1.241, "energy_above_hull_meV_per_atom": 0, "cohesive_energy_eV_per_atom": 3.72, "band_gap_eV": 2.48, "gap_is_direct": false, "least_direct_gap_eV": 2.73, "density_g_per_cm3": 5.14, "volume_Å3_per_atom": 19.24, "magnetic_order": "none", "formation_energy_with_spin_orbit_eV_per_atom": -1.236, "band_gap_with_spin_orbit_eV": 2.47, "least_direct_gap_with_spin_orbit_eV": 2.73, "dimensions_of_bonding": 3, "is_polar": false, "nearest_neighbours_Å": {"Te–O": 1.95, "Pd–O": 2.03, "Cs–O": 3.26}, "neighbours": {"Cs": "12 O (6 at 3.26, 3 at 3.34 and 3 at 3.65 Å) [distorted CsO₁₂ anticuboctahedron]", "Pd": "6 O at 2.03 Å [PdO₆ octahedron, angles 78 to 102°]", "Te": "6 O at 1.95 Å [TeO₆ octahedron, angles 82 to 98°]", "O": "1 Te at 1.95 Å, 1 Pd at 2.03 Å (Te–O–Pd 84°) and 4 Cs (2 at 3.26, 1 at 3.34 and 1 at 3.65 Å)"}, "shortest_distances_of_other_pairs_Å": {"Cs–Pd": 3.87, "Cs–Te": 4.05}, "lowest_mixture_of_other_formulas": [{"formula": "Cs2TeO4", "space_group": "Pnma", "share_of_atoms": 0.7, "formation_energy_eV_per_atom": -1.53, "structure_is_from": "the Materials Project"}, {"formula": "PdO2", "space_group": "Pnnm", "share_of_atoms": 0.3, "formation_energy_eV_per_atom": -0.449, "structure_is_by_analogy": true}], "energy_above_that_mixture_meV_per_atom": -35}, "structure": {"cell": {"a": 6.446, "c": 5.348}, "sites": [["Cs", "2d", "1/3", "2/3", 0.2009], ["Pd", "1a", 0, 0, 0], ["Te", "1b", 0, 0, 0.5], ["O", "6i", 0.1321, 0.8679, 0.7386]], "relaxed_in": "r²SCAN", "before_relaxation": {"source": "a calculated one from the Alexandria database", "space_group": "P-3m1", "cell": {"a": 6.571, "c": 5.438}, "sites": [["Cs", "2d", "1/3", "2/3", 0.2013], ["Pd", "1a", 0, 0, 0], ["Te", "1b", 0, 0, 0.5], ["O", "6i", 0.1314, 0.8686, 0.7381]]}}, "notes_on_the_results": {"notes": ["Through its 6 O, Pd shares faces with 2 Te. Through its 6 O, Te shares faces with 2 Pd. That count leaves out Cs.", "The relaxed crystal is itself among the listed phases, one from Alexandria.", "No moments survive from a start with parallel spins.", "The band gap is indirect, from Γ to L. The least direct gap lies at a point near k = (0.49, 0, 0.31). Here k is in the reciprocal axes of the conventional cell."]}, "run_times": {"relaxation_and_ground_state": ["The learned potential PET-MAD, first guess at the structure, which DFT may not use (10 atoms): 8 s on 4 vCPUs (AMD EPYC).", "r²SCAN single point, 3 runs (10 atoms): from 5 s (36 k-points) to 19 s (243 k-points) on 4 vCPUs (Intel Xeon), summing to 34 s.", "r²SCAN relaxation (10 atoms, 60 k-points, 5 steps): 12 s on 4 vCPUs (Intel Xeon).", "r²SCAN single point with band energies, 3 runs (10 atoms, 60 k-points): from 10 s (bands at 12 k-points) to 13 s (bands at 52 k-points) on 4 vCPUs (Intel Xeon), summing to 34 s.", "r²SCAN+SOC single point with band energies (10 atoms, 36 k-points, bands at 10 k-points): 12 s on 4 vCPUs (Intel Xeon).", "Together these used 6.7 vCPU-minutes."]}}